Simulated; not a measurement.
{"formula": "U2Co6Al19", "space_group": "C2/m", "property": "electric field gradients and quadrupole couplings", "method": {"name": "r²SCAN", "program": "dft", "known_error": "In our tests on 74 crystals, none a known magnet or with a U, 83 quadrupole couplings lay typically 10% from the measured ones, but small ones can be far off, and in four salts with nearly degenerate d orbitals Fe's Mössbauer splittings were mostly 1.6 to 3 times too large."}, "notes": ["The gradients are for atoms at rest. Vzz is the tensor's principal value of largest size. A coupling is the size of eQVzz/h, for the isotope's tabulated quadrupole moment Q (Stone, IAEA, INDC(NDS)-0833, 2021). A site's number counts its element's sites in the structure's order.", "Spin–orbit coupling is left out, which can move the gradients at and beside U. In our tests it moved some heavy elements' by next to nothing, and Bi's in Bi₂Se₃ by over half.", "The remaining notes are on the crystal's structure and ground state.", "A partly filled 5f shell has several states in r²SCAN, and a calculation can end in one that is up to 0.1 eV per atom above the lowest, with another gap and another ranking of the magnetic orders. In our tests, r²SCAN's volumes for metals with moments on uranium ran from 4% too small to 7% too large.", "DFT can miss strong correlation in the 5f bands of uranium, so the real states at the Fermi level may be quite different.", "r²SCAN can give a metal moments that are too large, or that the real one lacks, and can choose the wrong order."], "caution": "Some of these results are doubtful; see the notes after them.", "structure": {"cell": {"a": 17.451, "b": 11.938, "c": 8.115, "beta": 103.97}, "sites": [["U", "4i", 0.2203, 0, 0.2258], ["U", "4i", 0.2207, 0, 0.7461], ["Co", "4i", 0.0603, 0, 0.4051], ["Co", "4i", 0.0617, 0, 0.9059], ["Co", "8j", 0.1157, 0.3016, 0.6704], ["Co", "8j", 0.1206, 0.3002, 0.1883], ["Al", "4g", 0, 0.331, 0], ["Al", "4i", 0.4119, 0, 0.814], ["Al", "4i", 0.4191, 0, 0.3617], ["Al", "8j", 0.027, 0.3256, 0.3633], ["Al", "8j", 0.0522, 0.1175, 0.155], ["Al", "8j", 0.0543, 0.1168, 0.6479], ["Al", "8j", 0.1378, 0.1744, 0.9445], ["Al", "8j", 0.1482, 0.1659, 0.4483], ["Al", "8j", 0.1641, 0.3871, 0.9521], ["Al", "8j", 0.1825, 0.3835, 0.4657], ["Al", "8j", 0.2478, 0.2506, 0.7626]], "relaxed_in": "r²SCAN", "starting_structure": "a measured one from the Crystallography Open Database"}, "values": {"sites": {"U1": {"Vzz_1e21_V_per_m2": null}, "U2": {"Vzz_1e21_V_per_m2": null}, "Co1": {"Vzz_1e21_V_per_m2": -3.0, "asymmetry": 0.38, "isotope": "59Co", "quadrupole_coupling_size_MHz": 30.5, "highest_NQR_line_MHz": 6.44}, "Co2": {"Vzz_1e21_V_per_m2": -3.35, "asymmetry": 0.29, "isotope": "59Co", "quadrupole_coupling_size_MHz": 34.0, "highest_NQR_line_MHz": 7.22}, "Co3": {"Vzz_1e21_V_per_m2": 3.77, "asymmetry": 0.6, "isotope": "59Co", "quadrupole_coupling_size_MHz": 38.3, "highest_NQR_line_MHz": 7.9}, "Co4": {"Vzz_1e21_V_per_m2": 3.72, "asymmetry": 0.66, "isotope": "59Co", "quadrupole_coupling_size_MHz": 37.8, "highest_NQR_line_MHz": 7.72}, "Al1": {"Vzz_1e21_V_per_m2": -6.18, "asymmetry": 0.58, "Vzz_axis": "towards a neighbouring Co", "isotope": "27Al", "quadrupole_coupling_size_MHz": 21.9, "highest_NQR_line_MHz": 6.21}, "Al2": {"Vzz_1e21_V_per_m2": -3.31, "asymmetry": 0.34, "Vzz_axis": "along b", "isotope": "27Al", "quadrupole_coupling_size_MHz": 11.7, "highest_NQR_line_MHz": 3.45}, "Al3": {"Vzz_1e21_V_per_m2": -3.77, "asymmetry": 0.46, "Vzz_axis": "along b", "isotope": "27Al", "quadrupole_coupling_size_MHz": 13.4, "highest_NQR_line_MHz": 3.87}, "Al4": {"Vzz_1e21_V_per_m2": 3.31, "asymmetry": 0.94, "Vzz_axis": "along b", "isotope": "27Al", "quadrupole_coupling_size_MHz": 11.7, "highest_NQR_line_MHz": 3.14}, "Al5": {"Vzz_1e21_V_per_m2": 2.79, "asymmetry": 0.54, "Vzz_axis": "at 75° to its shortest bond (to Co)", "isotope": "27Al", "quadrupole_coupling_size_MHz": 9.88, "highest_NQR_line_MHz": 2.82}, "Al6": {"Vzz_1e21_V_per_m2": 2.73, "asymmetry": 0.65, "Vzz_axis": "at 72° to its shortest bond (to Co)", "isotope": "27Al", "quadrupole_coupling_size_MHz": 9.66, "highest_NQR_line_MHz": 2.71}, "Al7": {"Vzz_1e21_V_per_m2": 2.66, "asymmetry": 0.56, "isotope": "27Al", "quadrupole_coupling_size_MHz": 9.44, "highest_NQR_line_MHz": 2.69}, "Al8": {"Vzz_1e21_V_per_m2": 1.47, "asymmetry": 0.58, "Vzz_axis": "at 67° to its shortest bond (to Co)", "isotope": "27Al", "quadrupole_coupling_size_MHz": 5.19, "highest_NQR_line_MHz": 1.47}, "Al9": {"Vzz_1e21_V_per_m2": 3.77, "asymmetry": 0.06, "Vzz_axis": "at 85° to its shortest bond (to Co)", "isotope": "27Al", "quadrupole_coupling_size_MHz": 13.4, "highest_NQR_line_MHz": 4.01}, "Al10": {"Vzz_1e21_V_per_m2": 2.71, "asymmetry": 0.22, "Vzz_axis": "at 86° to its shortest bond (to Co)", "isotope": "27Al", "quadrupole_coupling_size_MHz": 9.6, "highest_NQR_line_MHz": 2.85}, "Al11": {"Vzz_1e21_V_per_m2": -3.72, "asymmetry": 0.65, "Vzz_axis": "towards a neighbouring Co", "isotope": "27Al", "quadrupole_coupling_size_MHz": 13.2, "highest_NQR_line_MHz": 3.7}}}, "ground_state": {"method": "r²SCAN", "program": "dft", "energy_above_hull_meV_per_atom": 0, "magnetic_order": "antiferromagnetic"}, "notes_on_the_results": {"notes": ["In 10²¹ V/m², Vzz comes out as +17.7 (asymmetry 0.76) at U1 and +19.7 (asymmetry 0.39) at U2. That isn't given as a value, since the f shell may be partly filled, and this calculation can't be relied on for which of its orbitals are filled.", "By Löwdin's projections, Al1's p orbital along the axis of Vzz holds 0.85 electrons, and the two across it 0.57 each on average; Al3's p orbital along the axis of Vzz holds 0.82 electrons, and the two across it 0.65 each on average; Al9's p orbital along the axis of Vzz holds 0.60 electrons, and the two across it 0.78 each on average. These counts move charge from anions to cations, so they compare only between sites with like neighbours, and to about 0.03 electron. In our tests such counts followed large changes of a gradient, but not always those of about 10%.", "At Co1, Co2, Co3 and Co4, a coarser mesh of k-points may change the gradient by up to a quarter, or by 0.04 × 10²¹ V/m² where it is small.", "The gradients are those of the magnetic state, whose order, uneven filling of the orbitals or slight distortion can give a site a gradient or an asymmetry that the structure's symmetry forbids. Where it makes a site's atoms differ, the largest is given. Vzz runs from +2.57 to +2.66 at Al7. An NQR line leaves out the hyperfine field of that order, which would split it.", "Where the asymmetry is near 1, Vzz's sign and axis say little.", "The remaining notes are on the crystal's structure and ground state.", "The ground state's moments on uranium are the spins alone, without the orbital moments that spin–orbit coupling brings. The real moments on uranium, and their order, may be quite different, and in many such metals they vanish."]}, "run_times": {"this_property": ["r²SCAN single point with electric field gradients, with its SCF unconverged (108 atoms, 80 k-points, spin-polarised): 41 min on 32 vCPUs (AMD EPYC).", "r²SCAN single point with electric field gradients, with its SCF unconverged (108 atoms, 32 k-points, spin-polarised): 33 min on 16 vCPUs (AMD EPYC).", "r²SCAN single point with electric field gradients, 2 runs (108 atoms, spin-polarised): 47 min (80 k-points) and 84 min (32 k-points) on 32 vCPUs.", "r²SCAN single point, with its SCF unconverged (108 atoms, 72 k-points, spin-polarised): 35 min on 32 vCPUs (AMD EPYC).", "r²SCAN single point, out of memory (108 atoms, 72 k-points, spin-polarised): 4 s on 32 vCPUs (AMD EPYC).", "r²SCAN single point (108 atoms, 72 k-points, spin-polarised): 39 min on 32 vCPUs (AMD EPYC).", "Together these used 140 vCPU-hours."]}}